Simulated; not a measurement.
{"formula": "Al2SbAs", "space_group": "P-4m2", "property": "a dopant's or impurity's charge states, levels and formation energy", "of": {"defect": "Sc on Al's site"}, "series": ["Guests on Al's site in Al2SbAs (P-4m2)", "Sc on Al's site in different crystals"], "results": {"r²SCAN+rVV10": {"method": {"name": "r²SCAN+rVV10 supercell at one k-point, searched from several starting structures in PBEsol, corrected for its size, and set against HSE06's band edges, with the energies of the states that are stable or nearly so from a larger supercell of 96 atoms at four k-points", "program": "VASP 6.6.1 for the supercells and the alignment of the band edges, and our DFT code for the host's permittivities, gap in HSE06 and competing phases, with our own scripts for the search, the relaxations and the size correction", "known_error": "As it's run here, against 16 measured levels of s and p elements on a site (12 in Si or Ge), this method was 0.09 eV off on average, or 7% of the gap (34% at worst), where guessing mid-gap is 31% off. That passed our mark. It gave no value for 2 more. The tests of the method as it's run here weren't blind: the calculation, and our rules for which values count, were refined after results on those cases had been seen, though nothing was fitted to them. Formation energies were checked only for 8 interstitial 3d metals in Si, and were 0.43 eV (16%) from measured ones on average, and mostly too low.", "formation_energies": "They are VASP's, all lowered by 0.01 eV, which is our DFT code's difference from it on single points at a charge of 0, each with its own elements. That is because VASP's PAW files here are lighter."}, "values": {"host_band_gap_in_HSE06_eV": 1.33, "stable_charges": [0], "transition_levels": [], "formation_energy_with_fermi_level_at_valence_band_top_eV": {"0": 1.51, "-1": 3.26}, "formation_energy_with_fermi_level_in_mid_gap_eV": 1.51, "growth_for_these_energies": {"favours_the_defect": "most", "chemical_potentials_from_elements_at_0_K_eV": {"Sc": -2.02, "Al": 0.0}, "in_equilibrium_with": ["the phases into which the crystal would decompose, in its place", "solid AlAs from the Materials Project", "solid ScAs from the Materials Project"]}}, "bader_charges": {"method": "Bader's partition of r²SCAN+rVV10's density in our DFT code, on VASP's structures and spins, in units of e. They are usually much smaller than formal charges.", "by_the_cell's_charge": {"0": {"guest": 1.63, "atom_that_it_replaces": 1.99, "nearest_neighbours": [{"element": "Sb", "count": 2, "mean_charge": -1.81, "in_the_perfect_crystal": -1.91}, {"element": "As", "count": 2, "mean_charge": -2.01, "in_the_perfect_crystal": -2.06}]}}}, "second_code": {"method": "Our DFT code repeated the stable states in r²SCAN+rVV10 as single points on VASP's structures and spins, with its own PAW files and its own energies of the elements. It then searched each for a lower electronic state, with the spin free and the atoms held. The structures, the band edges, any change in a larger supercell and any hydrogen-like estimate are taken from the first calculation, so those aren't checked.", "formation_energy_from_the_elements_in_mid_gap": {"VASP_eV": -0.49, "dft_eV": -0.51, "difference_as_percent": -3.0}, "search_by_charge": {"0": "It found no state more than 0.05 eV lower."}}}, "HSE06": {"method": {"name": "HSE06 supercell at one k-point, with the atoms relaxed from where r²SCAN+rVV10 left them after a search in PBEsol, and corrected for its size, with r²SCAN+rVV10's changes of energy in a larger supercell of 96 atoms at four k-points", "program": "Our DFT code, after the semilocal runs in VASP 6.6.1, with our own scripts for the search, the relaxations and the size correction", "known_error": "As it's run here, against 18 measured levels of s and p elements on a site (13 in Si or Ge), this method was 0.08 eV off on average, or 9% of the gap (36% at worst), and mostly too high, where guessing mid-gap is 32% off. That passed our mark. The tests of the method as it's run here weren't blind: the calculation, and our rules for which values count, were refined after results on those cases had been seen, though nothing was fitted to them."}, "values": {"host_band_gap_eV": 1.34, "stable_charges": [0], "transition_levels": []}}, "DD-RSH-CAM": {"method": {"name": "DD-RSH-CAM supercell at one k-point, with the atoms relaxed from where r²SCAN+rVV10 left them after a search in PBEsol, and corrected for its size, with r²SCAN+rVV10's changes of energy in a larger supercell of 96 atoms at four k-points", "program": "Our DFT code, after the semilocal runs in VASP 6.6.1, with our own scripts for the search, the relaxations and the size correction", "known_error": "As it's run here, against 16 measured levels of s and p elements on a site (13 in Si or Ge), this method was 0.10 eV off on average, or 10% of the gap (42% at worst), and mostly too high, where guessing mid-gap is 31% off. That passed our mark. It gave no value for 2 more. The tests of the method as it's run here weren't blind: the calculation, and our rules for which values count, were refined after results on those cases had been seen, though nothing was fitted to them."}, "values": {"host_band_gap_eV": 1.42, "stable_charges": [0], "transition_levels": []}}}, "agreement": "The functionals r²SCAN+rVV10, HSE06 and DD-RSH-CAM agree that this defect stays neutral, with no donor or acceptor level. These results aren't independent: the hybrids start from r²SCAN+rVV10's structures and spins, or from each other's, and try no other charge, and r²SCAN+rVV10 takes HSE06's band edges.", "formation_energy_from_the_elements_in_mid_gap": {"about": "The guest comes from its element at 0 K, and any atom that it replaces returns to its own, so no compound limits their chemical potentials. The Fermi level is in the middle of HSE06's gap, and each method has its own lowest charge there. The elements have r²SCAN's structures and magnetic orders in each method, but for weak moments and moves worth under 0.05 eV, and any change that r²SCAN found in a larger supercell is added in each. Unless it's noted otherwise, the r²SCAN and rev-vdW-DF2 values are VASP's, shifted by our DFT code's difference from it on single points in r²SCAN. The HSE06 value comes from the same code and supercells as its levels, with no dispersion forces. The rev-vdW-DF2 value comes from single points in VASP on r²SCAN's structures and spins, at each charge within 0.5 eV of the lowest in r²SCAN. HSE06's and rev-vdW-DF2's formation energies haven't been checked against measurements. HSE06's value rests on elemental Sc, and a hybrid is poorly suited to a metal with partly filled d bands.", "r²SCAN+rVV10": {"program": "VASP, shifted towards our DFT code", "charge": 0, "energy_eV": -0.51}, "HSE06": {"program": "our DFT code", "charge": 0, "energy_eV": -0.45, "by_charge_with_fermi_level_at_valence_band_top_eV": {"0": -0.45}}, "rev-vdW-DF2": {"program": "VASP, shifted towards our DFT code", "charge": 0, "energy_eV": -0.24}, "agreement": {"on_the_sign": "they agree", "spread_eV": 0.27, "spread_as_percent_of_the_mean_size": 68}}, "explaining_quantities": {"about": "These are for the first supercell, and the charges that came out stable, except those whose energy is only an estimate. Each functional relaxes from the last one's structure, and stops once it's predicted to gain under 8 meV more (16 in r²SCAN, after its first step), so distances may be a few hundredths of an Å off its own minimum, or still the last one's. One k-point can split bonds that should be equal, by as much as 6% for a soft centre in a narrow gap, and so a splitting of that size doesn't show a real distortion. A guest's move off its site may be false too. Orbitals are Kohn–Sham ones at the supercell's one k-point, which misses the band edges, and count from that functional's own valence-band top with no correction for the cell's charge, so they aren't transition levels. The nearest atoms needn't all be bonded.", "host_band_edges_on_r²SCAN+rVV10's_structure_with_the_mean_potentials_aligned": {"r²SCAN+rVV10": {"valence_band_top_eV": 0.0, "conduction_band_bottom_eV": 1.02}, "HSE06": {"valence_band_top_eV": -0.25, "conduction_band_bottom_eV": 1.08}}, "host_static_permittivity_in_r²SCAN_principal_values": [11.1, 11.1, 11.2], "r²SCAN+rVV10": {"moments_and_shares": "within VASP's atomic spheres", "nearest_atoms_of_the_replaced_atom_Å": {"As": [2.49, 2.5], "Sb": [2.63, 2.63]}, "by_charge": {"0": {"nearest_atoms_Å": {"As": [2.63, 2.63], "Sb": [2.79, 2.79]}, "guest_off_its_site_Å": 0.17, "largest_move_of_a_host_atom_Å": 0.23, "the_cell's_moment_μB": 0, "highest_filled_orbital": {"eV": -0.31, "percent_on_the_guest": 10}, "lowest_empty_orbital": {"eV": 1.43, "percent_on_the_guest": 35}}}}, "HSE06": {"moments_and_shares": "Hirshfeld's and Voronoi's, in our DFT code", "nearest_atoms_of_the_replaced_atom_Å": {"As": [2.5, 2.5], "Sb": [2.62, 2.62]}, "by_charge": {"0": {"nearest_atoms_Å": {"As": [2.62, 2.62], "Sb": [2.78, 2.78]}, "guest_off_its_site_Å": 0.17, "largest_move_of_a_host_atom_Å": 0.21, "the_cell's_moment_μB": 0, "highest_filled_orbital": {"eV": -0.35, "percent_on_the_guest": 4}, "lowest_empty_orbital": {"eV": 1.79, "percent_on_the_guest": 10}}}}, "DD-RSH-CAM": {"moments_and_shares": "Hirshfeld's and Voronoi's, in our DFT code", "nearest_atoms_of_the_replaced_atom_Å": {"As": [2.5, 2.5], "Sb": [2.62, 2.62]}, "by_charge": {"0": {"nearest_atoms_Å": {"As": [2.62, 2.62], "Sb": [2.78, 2.78]}, "guest_off_its_site_Å": 0.17, "largest_move_of_a_host_atom_Å": 0.21, "the_cell's_moment_μB": 0, "highest_filled_orbital": {"eV": -0.34, "percent_on_the_guest": 5}, "lowest_empty_orbital": {"eV": 1.86, "percent_on_the_guest": 8}}}}}, "structure": {"host": {"relaxed_in": "r²SCAN+rVV10", "relaxed_by": "our DFT code", "cell": {"a": 4.179, "c": 5.918}, "sites": [["Al", "2g", 0, 0.5, 0.2691], ["Sb", "1a", 0, 0, 0], ["As", "1c", 0.5, 0.5, 0.5]], "starting_structure": "an ordered model of a disordered alloy, made by putting other elements into a structure from the Materials Project or the Crystallography Open Database and relaxing it with the learned potential PET-OMat"}, "defect_in_r²SCAN+rVV10": {"supercell_vectors_Å": [[-4.179, -8.358, -5.918], [4.179, -8.358, 5.918], [-8.358, 4.179, 5.918]], "the_16_nearest_atoms_from_the_guest_by_charge_Å": {"0": [["As", -2.3, -0.01, 1.26], ["As", 2.29, 0.0, 1.29], ["Sb", 0.0, -2.11, -1.83], ["Sb", 0.0, 2.1, -1.83], ["Al", -2.14, 2.09, 2.57], ["Al", -2.14, -2.11, 2.58], ["Al", 2.14, 2.1, 2.59], ["Al", 2.14, -2.1, 2.59], ["Al", -0.01, 4.14, -0.17], ["Al", 0.02, -4.15, -0.17], ["Al", 4.27, 0.01, -0.16], ["Al", -4.28, -0.02, -0.19], ["Al", -2.11, 2.09, -3.39], ["Al", 2.11, 2.09, -3.39], ["Al", 2.1, -2.1, -3.39], ["Al", -2.11, -2.11, -3.39]]}}}, "notes": {"on all the methods": ["Charges from +2 to −2 were calculated, in a supercell of 48 atoms whose images lie 11.1 Å apart. There, at one mean-value k-point, away from Γ, VASP relaxed 28 defect structures with PBEsol, and then, with r²SCAN+rVV10, the best at each charge that the defect held. A relaxation stops, often at its first step in the second functional, once it is predicted to gain under 4 meV more in the first or 8 meV in the second (16 after its first step), and that gain is counted. One that runs out of steps may have up to 50 meV left. The size correction (after Kumagai and Oba) uses a static permittivity of 11.1 to 11.2 by axis. Of the structures in PBEsol, 8 began from random distortions, at charges of 0 and −1. Where PBEsol left other forms near the best there, the lowest few were relaxed in r²SCAN+rVV10 too. That stage found no clearly lower state that is counted.", "An electron that might trap itself beside it wasn't sought.", "Only the nearest neighbours are listed, so longer bonds may be left out.", "Every value leaves out spin–orbit coupling, which in r²SCAN+rVV10 narrows the host's gap by 0.17 eV (17%).", "The host was relaxed with its symmetry kept. On a coarser k-mesh that both codes took, VASP's gap with the supercell's PAW files differs from our DFT code's in HSE06 by +0.025 eV (+1.9%), and in DD-RSH-CAM by +0.101 eV (+7.2%). The conduction-band bottom is set by our DFT code's gap, so depths below it from VASP's cells would change by as much against VASP's own.", "DD-RSH-CAM's share of exact exchange comes from the electronic permittivity in r²SCAN, and wasn't made self-consistent. Fitted to the screening in the random-phase approximation on r²SCAN's bands, its inverse range is 1.17 Å⁻¹.", "The search can still miss a lower structure. In 91 settled defects of a random sample, twelve further random starting structures at each charge that they held lowered the least energy at some Fermi level by over 0.1 eV in 11, in r²SCAN's first supercell. The median of those falls was 0.4 eV (17% of the gap), and the largest 1.9 eV. Counting unstable charges too, 27 of 424 states fell by over 0.1 eV. This record's values include no such further random structures.", "To scale any error here, 0.1 eV is 7.5% of this crystal's gap in HSE06. The tests and other runs of ours that the methods' notes cite mostly used earlier builds of the programs."], "on r²SCAN+rVV10": ["Aligned by the mean electrostatic potential, HSE06's valence-band top lies 0.25 eV below r²SCAN+rVV10's, and its conduction-band bottom 0.06 eV above r²SCAN+rVV10's, whose gap is 1.02 eV with the supercell's settings. Unless it is said below, a deep level stays put while those edges move, so its depth changes by that edge's shift.", "With r²SCAN+rVV10, VASP also relaxed the states that are stable or nearly so in a larger supercell, of 96 atoms whose images lie 14.5 Å apart, and corrected them likewise. That changed their energies by +0.04 eV at 0. In that cell they and the perfect crystal were last relaxed with four k-points in place of one, which by itself changed their energies by up to 0.04 eV. The results include those changes, while the structures are the first cell's. Any other charge takes the change of the nearest one that was repeated. Counting from the valence-band top, the first cell alone gave no level in the gap.", "The defect is neutral at every Fermi level, with no level in the gap. No negative state was found to be stable in the gap (though the crossing (0/−1) lies only 0.42 eV inside the conduction band).", "At a charge of 0, it has 2 As at 2.63 Å and 2 Sb at 2.79 Å, where Al had 2 As at 2.50 Å and 2 Sb at 2.63 Å.", "These energies put the crystal 37 meV per atom above its competing phases of other formulas, so it is taken as level with them, which narrows the chemical potentials' range or fixes them.", "Where Sc has a partly filled d or f shell, its levels are less sure, since r²SCAN misplaces such a shell.", "With the Fermi level at the valence-band top, the formation energy is 5.42 eV at a charge of −2. By these runs that charge is never stable, and in a larger cell the defect may not keep it.", "The chemical potentials rest on energies at 0 K in r²SCAN+rVV10, by our DFT code, of the elements, the host and any competing phases, each relaxed within its symmetry and searched for lower magnetic states in small cells. Those phases were picked from lists of known and predicted crystals by earlier calculations and learned potentials' estimates, so one may have been missed. Unmeasured cells that seem to be only the host with a little of the guest weren't counted.", "The formation energy depends only on the difference between the two chemical potentials, and other pairs may give the same."], "on HSE06": ["Our DFT code then relaxed the perfect cell and three of the defect's structures in HSE06, on the same lattice but without dispersion forces. The perfect cell's atoms moved by up to 0.01 Å, which gained 0.01 eV, and the defect's structures were given the same moves beforehand. The valence-band top and the gap of 1.34 eV are HSE06's by our DFT code for the crystal's own cell, whose atoms were relaxed likewise, but on a k-mesh and with its symmetry kept. That widened the gap by 0.01 eV.", "At each structure's end our DFT code searched for a lower electronic state, with the net spin free. The atoms were held in that search, so it can miss a state that is lower only once they have moved. For the states that count it found none more than 0.03 eV lower.", "With r²SCAN+rVV10, VASP also relaxed the states that are stable or nearly so in a larger supercell, of 96 atoms whose images lie 14.5 Å apart, and corrected them likewise. That changed their energies by +0.04 eV at 0. In that cell they and the perfect crystal were last relaxed with four k-points in place of one, which by itself changed their energies by up to 0.04 eV. HSE06 wasn't run in that cell, and its energies at those charges are given the same changes. Any other charge takes the change of the nearest one that was repeated.", "The defect is neutral at every Fermi level, with no level found in the gap. No positive state was found to be stable in the gap. No negative state was found to be stable in the gap (though the crossing (0/−1) lies only 0.43 eV inside the conduction band).", "Counting from the valence-band top, the study from r²SCAN+rVV10's energies, in HSE06's gap of 1.33 eV on r²SCAN's structure, has no level in the gap.", "At a charge of 0, it has 2 As at 2.62 Å and 2 Sb at 2.78 Å, where Al had 2 As at 2.50 Å and 2 Sb at 2.62 Å.", "The defect's own relaxation in HSE06 gained 0.01 eV at 0, 0.01 eV at −1 and 0.01 eV at −2.", "Where Sc has a partly filled d or f shell, its levels are less sure, since its starting structures and spins come from semilocal functionals, and a hybrid too can misplace such a shell."], "on DD-RSH-CAM": ["Our DFT code then relaxed the perfect cell and three of the defect's structures in DD-RSH-CAM, on the same lattice but without dispersion forces. The perfect cell's atoms moved by up to 0.01 Å, which gained 0.00 eV, and the defect's structures were given the same moves beforehand. The valence-band top and the gap of 1.42 eV are DD-RSH-CAM's by our DFT code for the crystal's own cell, whose atoms were relaxed likewise, but on a k-mesh and with its symmetry kept. That widened the gap by 0.01 eV. DD-RSH-CAM's share of exact exchange falls from 100% at short range to 11% at long range, which is the inverse of the crystal's electronic permittivity, and is half way between at 0.4 Å.", "At each structure's end our DFT code searched for a lower electronic state, with the net spin free. The atoms were held in that search, so it can miss a state that is lower only once they have moved. For the states that count it found none more than 0.03 eV lower.", "With r²SCAN+rVV10, VASP also relaxed the states that are stable or nearly so in a larger supercell, of 96 atoms whose images lie 14.5 Å apart, and corrected them likewise. That changed their energies by +0.04 eV at 0. In that cell they and the perfect crystal were last relaxed with four k-points in place of one, which by itself changed their energies by up to 0.04 eV. DD-RSH-CAM wasn't run in that cell, and its energies at those charges are given the same changes. Any other charge takes the change of the nearest one that was repeated.", "The defect is neutral at every Fermi level, with no level found in the gap. No positive state was found to be stable in the gap. No negative state was found to be stable in the gap (though the crossing (0/−1) lies only 0.35 eV inside the conduction band).", "Counting from the valence-band top, the study from r²SCAN+rVV10's energies, in HSE06's gap of 1.3 eV, has no level in the gap.", "At a charge of 0, it has 2 As at 2.62 Å and 2 Sb at 2.78 Å, where Al had 2 As at 2.50 Å and 2 Sb at 2.62 Å.", "The defect's own relaxation in DD-RSH-CAM gained 0.01 eV at 0, 0.01 eV at −1 and 0.01 eV at −2.", "Where Sc has a partly filled d or f shell, its levels are less sure, since its starting structures and spins come from semilocal functionals, and a hybrid too can misplace such a shell."]}, "run_times": ["HSE06 single point, with a search for lower states, in our DFT code (48 atoms): 80 s on 8 vCPUs (AMD EPYC).", "HSE06 relaxation, with a search for lower states, in our DFT code, 4 runs (48 atoms): 55 to 366 s each on 8 vCPUs (AMD EPYC, Intel Xeon).", "HSE06 band edges of the host in our DFT code (4 atoms): 5 s on 16 vCPUs (AMD EPYC).", "HSE06 relaxation of the host's own cell in our DFT code (4 atoms): 9 s on 8 vCPUs (AMD EPYC).", "HSE06 band edges of the host in our DFT code (4 atoms): 7 s on 8 vCPUs (AMD EPYC).", "DD-RSH-CAM single point, with a search for lower states, in our DFT code (48 atoms): 116 s on 8 vCPUs (AMD EPYC).", "DD-RSH-CAM relaxation, with a search for lower states, in our DFT code, 4 runs (48 atoms): 111 to 281 s each on 8 vCPUs (AMD EPYC, Intel Xeon).", "DD-RSH-CAM band edges of the host in our DFT code (4 atoms): 6 s on 16 vCPUs (AMD EPYC).", "DD-RSH-CAM relaxation of the host's own cell in our DFT code (4 atoms): 16 s on 8 vCPUs (Intel Xeon).", "DD-RSH-CAM band edges of the host in our DFT code (4 atoms): 11 s on 8 vCPUs (AMD EPYC).", "HSE06 single point of a reference in our DFT code, 2 runs (1 to 2 atoms): 11 to 18 s each on 8 vCPUs (AMD EPYC).", "r²SCAN+rVV10 single point, with a search for lower states, in our DFT code, 2 runs (48 atoms): 30 s each on 8 vCPUs (AMD EPYC).", "r²SCAN+rVV10 single point of a reference in our DFT code, 2 runs (1 to 2 atoms): 4 to 8 s each on 8 vCPUs (AMD EPYC)."]}